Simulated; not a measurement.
{"formula": "ScHf2Co3", "space_group": "P-3m1", "property": "relaxed structure and formation energy", "method": {"name": "r²SCAN", "program": "dft", "known_error": "On magnetic metals in our tests, it missed measured formation enthalpies by 0.08 eV per atom and volumes by 2% on average. Its competing phases and elements may have used any of our builds. Put on one zero, their energies agreed within 0.13 meV per atom in nine of ten, but about one magnetic run in fifty ended in another state."}, "notes": ["A learned potential took the relaxation's first steps, and DFT finished it. No distortion of lower symmetry was looked for, except any that an order of spins or orbitals brings, so the crystal may be unstable against one.", "The values with spin–orbit coupling rest on a further run, with no atom moved and the spins started along c. All the others leave it out.", "The hull is built from a list of measured and predicted phases of these elements, in the same method. Most of those were relaxed by a learned potential and then loosely by DFT, which in a few left the potential's cell as it was.", "In our tests the cohesive energies of 22 transition metals missed by 0.4 eV per atom on average, and a compound carries its elements' errors in proportion.", "The states at the Fermi level are averaged over about 0.1 eV.", "A label such as Hf1 counts that element's sites, in the structure's order.", "The formation energy is relative to hcp Sc (ferromagnetic in r²SCAN, unlike the real metal; the moments lower that metal by about 40 meV per Sc atom), hcp Hf and ferromagnetic fcc Co (lower in r²SCAN than its usual form).", "r²SCAN puts the magnetic metals Cr, Fe and Co too low in energy beside many of their compounds, so one that has been made can seem unstable, most of all where that element is among its competing phases. In our tests, the formation energies of CoSb, Co₂P, Zr₂Co, HfCo₂, FeGe, FeSi and Cr₃Si lay about 0.1 to 0.2 eV per atom above measured ones, but those of Pt's alloys with Cr or Fe (CrPt₃, FePt, FePt₃ and Fe₃Pt) lay about as far below.", "r²SCAN can give a metal moments that are too large, or that the real one lacks, and can choose the wrong order."], "caution": "Some of these results are doubtful; see the notes after them.", "structure": {"cell": {"a": 4.464, "c": 10.936}, "sites": [["Sc", "2d", "1/3", "2/3", 0.1652], ["Hf", "1a", 0, 0, 0], ["Hf", "1b", 0, 0, 0.5], ["Hf", "2d", "1/3", "2/3", 0.6696], ["Co", "2c", 0, 0, 0.2528], ["Co", "2d", "1/3", "2/3", 0.4199], ["Co", "2d", "1/3", "2/3", 0.917]], "relaxed_in": "r²SCAN", "before_relaxation": {"source": "a calculated one from the Alexandria database", "space_group": "P-3m1", "cell": {"a": 4.453, "c": 10.902}, "sites": [["Sc", "2d", "1/3", "2/3", 0.1652], ["Hf", "1a", 0, 0, 0], ["Hf", "1b", 0, 0, 0.5], ["Hf", "2d", "1/3", "2/3", 0.6698], ["Co", "2c", 0, 0, 0.2531], ["Co", "2d", "1/3", "2/3", 0.4206], ["Co", "2d", "1/3", "2/3", 0.9174]]}}, "values": {"formation_energy_eV_per_atom": -0.396, "energy_above_hull_meV_per_atom": 3, "cohesive_energy_eV_per_atom": 5.55, "band_gap_eV": 0.0, "states_at_fermi_level_per_eV_per_atom": 0.4, "unenhanced_sommerfeld_coefficient_mJ_per_K2_per_mol_of_atoms": 0.95, "density_g_per_cm3": 10.19, "volume_Å3_per_atom": 15.72, "magnetic_order": "ferromagnetic", "kind_of_order_is_decided_in_this_method": true, "net_moment_μB_per_formula_unit": 2.13, "formation_energy_with_spin_orbit_eV_per_atom": -0.404, "band_gap_with_spin_orbit_eV": 0.0, "states_at_fermi_level_with_spin_orbit_per_eV_per_atom": 0.4, "dimensions_of_bonding": 3, "is_polar": false, "nearest_neighbours_Å": {"Hf–Co": 2.7, "Sc–Co": 2.71}, "neighbours": {"Sc": "8 Co at 2.71 to 2.79 Å and 6 Hf at 3.15 Å", "Hf1": "8 Co (6 at 2.73 and 2 at 2.76 Å) and 6 Sc at 3.15 Å", "Hf2": "8 Co (2 at 2.70 and 6 at 2.72 Å) and 6 Hf at 3.18 Å", "Hf3": "8 Co (4 at 2.71, 1 at 2.73 and 3 at 2.76 Å), 3 Sc at 3.15 Å and 3 Hf at 3.18 Å", "Co1": "5 Hf (1 at 2.70, 3 at 2.71 and 1 at 2.76 Å), 3 Sc at 2.75 Å and 6 Co (3 at 3.16 and 3 at 3.18 Å)", "Co2": "7 Hf (3 at 2.72, 1 at 2.73 and 3 at 2.76 Å), 1 Sc at 2.79 Å and 6 Co (3 at 3.12 and 3 at 3.16 Å)", "Co3": "4 Hf (1 at 2.71 and 3 at 2.73 Å), 4 Sc (1 at 2.71 and 3 at 2.73 Å) and 6 Co (3 at 3.15 and 3 at 3.18 Å)"}, "lowest_mixture_of_other_formulas": [{"formula": "ScHf3Co4", "space_group": "Pmmm", "share_of_atoms": 0.667, "formation_energy_eV_per_atom": -0.405, "structure_is_from": "Alexandria"}, {"formula": "ScHfCo2", "space_group": "P4/mmm", "share_of_atoms": 0.333, "formation_energy_eV_per_atom": -0.387, "structure_is_from": "Alexandria"}], "energy_above_that_mixture_meV_per_atom": 3}, "notes_on_the_results": {"notes": ["Another structure of this formula, one from Alexandria in space group P4/mmm, lies 3 meV per atom below the crystal, which counts as a tie, and has nearly the same volume.", "The relaxed crystal is itself among the listed phases, one from Alexandria."]}, "run_times": {"relaxation_and_ground_state": ["The learned potential PET-OMat, first guess at the structure, which DFT may not use (12 atoms): 8 s on 4 vCPUs (AMD EPYC).", "r²SCAN single point, 11 runs (12 atoms): from 11 s (243 k-points, light settings) to 70 s (243 k-points, spin-polarised, light settings) on 4 vCPUs (AMD EPYC), summing to 5.5 min.", "r²SCAN single point, 32 runs (spin-polarised): from 15 s (12 atoms, 400 k-points, light settings) to 6.8 min (48 atoms, 144 k-points, light settings) on 16 vCPUs (Intel Xeon), summing to 39 min.", "r²SCAN relaxation, 6 runs (spin-polarised): from 34 s (12 atoms, 243 k-points, 6 steps) to 1.9 min (24 atoms, 120 k-points, 4 steps) on 16 vCPUs (Intel Xeon), summing to 8.1 min.", "r²SCAN single point with band energies (12 atoms, 605 k-points, bands at 139 k-points, spin-polarised): 54 s on 16 vCPUs (Intel Xeon).", "r²SCAN single point with density of states (12 atoms, 144 k-points, 1,152-point k-mesh for the density of states, spin-polarised): 25 s on 16 vCPUs (Intel Xeon).", "r²SCAN+SOC single point with density of states (12 atoms, 144 k-points, 1,152-point k-mesh for the density of states): 90 s on 16 vCPUs (Intel Xeon).", "Together these used 14 vCPU-hours."]}}